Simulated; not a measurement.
{"formula": "Ce2Hf2O5S2", "space_group": "I4/mmm", "property": "electric field gradients and quadrupole couplings", "method": {"name": "r²SCAN", "program": "dft", "known_error": "In our tests on 74 crystals, none a known magnet or with a U, 83 quadrupole couplings lay typically 10% from the measured ones, but small ones can be far off, and in four salts with nearly degenerate d orbitals Fe's Mössbauer splittings were mostly 1.6 to 3 times too large."}, "notes": ["The gradients are for atoms at rest. Vzz is the tensor's principal value of largest size. A coupling is the size of eQVzz/h, for the isotope's tabulated quadrupole moment Q (Stone, IAEA, INDC(NDS)-0833, 2021). A site's number counts its element's sites in the structure's order.", "Spin–orbit coupling is left out, which can move the gradients at and beside Ce and Hf. In our tests it moved some heavy elements' by next to nothing, and Bi's in Bi₂Se₃ by over half.", "The gradients are those of the magnetic state, whose order, uneven filling of the orbitals or slight distortion can give a site a gradient or an asymmetry that the structure's symmetry forbids. Where it makes a site's atoms differ, the largest is given. An NQR line leaves out the hyperfine field of that order, which would split it.", "The remaining notes are on the crystal's structure and ground state.", "r²SCAN leaves the 4f electron of trivalent Ce at the Fermi level, which can make an insulator a metal. A partly filled 4f shell has several states in r²SCAN, and a calculation can end in one that is up to 0.1 eV per atom above the lowest.", "Beside the open 4f shell of trivalent Ce, Eu or Yb, the gap in r²SCAN usually opens at the 4f levels, and was 4 to 8 times too narrow in our tests on five oxides.", "r²SCAN can choose the wrong magnetic order, or give one to a crystal that really has none."], "values": {"sites": {"Ce": {"Vzz_1e21_V_per_m2": null}, "Hf": {"Vzz_1e21_V_per_m2": 11.9, "asymmetry": 0.04, "isotope": "177Hf", "quadrupole_coupling_size_MHz": 972, "highest_NQR_line_MHz": 208}, "O1": {"Vzz_1e21_V_per_m2": 0.5, "asymmetry": 0.0, "Vzz_axis": "along c (towards a neighbouring Hf)", "isotope": "17O", "quadrupole_coupling_size_MHz": 0.308, "highest_NQR_line_MHz": 0.092}, "O2": {"Vzz_1e21_V_per_m2": 1.13, "asymmetry": 0.16, "Vzz_axis": "at right angles to c", "isotope": "17O", "quadrupole_coupling_size_MHz": 0.697, "highest_NQR_line_MHz": 0.208}, "S": {"Vzz_1e21_V_per_m2": 0.35, "asymmetry": 0.45, "isotope": "33S", "quadrupole_coupling_size_MHz": 0.594, "highest_NQR_line_MHz": 0.307}}}, "structure": {"cell": {"a": 3.999, "c": 24.042}, "sites": [["Ce", "4e", 0, 0, 0.3293], ["Hf", "4e", 0, 0, 0.0805], ["O", "2a", 0, 0, 0], ["O", "8g", 0, 0.5, 0.1029], ["S", "4e", 0, 0, 0.2046]], "relaxed_in": "r²SCAN", "starting_structure": "a calculated one from the Alexandria database"}, "ground_state": {"method": "r²SCAN", "program": "dft", "energy_above_hull_meV_per_atom": 0, "magnetic_order": "ferromagnetic", "kind_of_order_is_decided_in_this_method": false}, "notes_on_the_results": {"notes": ["In 10²¹ V/m², Vzz comes out as +3.5 (asymmetry 0.09) at Ce. That isn't given as a value, since the f shell may be partly filled, and this calculation can't be relied on for which of its orbitals are filled.", "By Löwdin's projections, O1's p orbital along the axis of Vzz holds 1.60 electrons, and the two across it 1.68 each on average; O2's p orbital along the axis of Vzz holds 1.64 electrons, and the two across it 1.68 each on average. These counts move charge from anions to cations, so they compare only between sites with like neighbours, and to about 0.03 electron. In our tests an imbalance of under 0.2 electron followed the gradient poorly."]}, "run_times": {"this_property": ["r²SCAN single point with electric field gradients (11 atoms, 200 k-points, spin-polarised): 10 min on 4 vCPUs (Intel Xeon).", "r²SCAN single point (11 atoms, 200 k-points, spin-polarised): 9.3 min on 4 vCPUs (Intel Xeon).", "Together these used 78 vCPU-minutes."]}}